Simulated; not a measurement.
{"formula": "LaAl", "space_group": "Cmcm", "property": "relaxed structure and ground state", "method": {"name": "AM05", "program": "VASP 6.6.1", "in_general": "The crystal is relaxed with density functional theory in VASP, a plane-wave PAW code, using AM05, a GGA functional, with spin. DFT starts from a learned potential's guess (PET-MAD or PET-OMat) where that lies near the starting structure, and from the starting structure too where the guess goes far. A few collinear magnetic orders are tried wherever a moment survives, and the relaxation keeps the starting symmetry unless such an order lowers it. All this is at 0 K, for perfectly ordered crystals, without zero-point energy, spin–orbit coupling, a Hubbard U or long-range dispersion forces. VASP gives the energies, forces and stresses, and our own optimiser moves the atoms and the cell, with the stress corrected for the finite cutoff."}, "structure": {"cell": {"a": 9.367, "b": 7.686, "c": 5.662}, "sites": [["La", "8g", 0.1785, 0.3345, 0.25], ["Al", "4a", 0, 0, 0], ["Al", "4c", 0, 0.6937, 0.25]], "relaxed_in": "AM05", "starting_structure": "a calculated one from the Materials Project", "before_relaxation": {"space_group": "Cmcm", "cell": {"a": 9.471, "b": 7.795, "c": 5.742}, "sites": [["La", "8g", 0.1774, 0.3357, 0.25], ["Al", "4a", 0, 0, 0], ["Al", "4c", 0, 0.6983, 0.25]]}}, "values": {"volume_Å3_per_atom": 25.48, "density_g_per_cm3": 5.41, "formation_energy_eV_per_atom": -0.397, "band_gap_eV": 0.0, "magnetic_order": "none"}, "notes_on_the_results": {"notes": ["Relaxed LaAl: space group Cmcm, 8 atoms in the primitive cell, 25.48 Å³ per atom, 5.41 g/cm³", "Neighbours: La has 8 Al at 3.20 to 3.56 Å and 5 La (1 at 3.34, 2 at 3.39 and 2 at 3.81 Å). Al1 has 4 Al (2 at 2.75 and 2 at 2.83 Å) and 8 La (4 at 3.38 and 4 at 3.56 Å) [icosahedron]. Al2 has 2 Al at 2.75 Å (62° apart) and 8 La (2 at 3.20, 2 at 3.23 and 4 at 3.29 Å).", "Formation energy: −0.397 eV per atom, from double hcp La (space group P6_3/mmc) and fcc Al (space group Fm-3m).", "Magnetism: no moments. No lower state came from starting with parallel spins.", "Band gap (AM05): none, so it is a metal. The density of states at the Fermi level, averaged over about 0.1 eV, is 0.38 per eV per atom."]}, "run_times": {"this_calculation": ["VASP, AM05 single point, 4 runs (8 atoms): from 27 s (120 k-points, light settings) to 65 s (240 k-points) on 16 vCPUs (AMD EPYC), summing to 3.0 min.", "The learned potential PET-OMat, finite-difference Hessian to precondition DFT's relaxation, 2 runs (8 atoms): 9 to 10 s each on 4 vCPUs (AMD EPYC).", "VASP, AM05 relaxation, 2 runs (8 atoms, 4 steps): 1.9 min (96 k-points) and 3.2 min (240 k-points) on 16 vCPUs (AMD EPYC).", "VASP, AM05 single point with band energies (8 atoms, 240 k-points, bands at 118 k-points): 2.3 min on 16 vCPUs (AMD EPYC).", "Together these used 2.8 vCPU-hours."]}}